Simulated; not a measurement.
{"subject": "A step of wet etching: the Si–Ge bond of SiH(GeH₃)(SiH₃)–GeH₃, attacked in water by H₂O₂, as an oxidant, with 3 further water molecules", "context": "The cluster is a free molecule that stands for one site of SiGe, with no lattice to hold it. The etchant is met in peroxide baths. Clusters and etchants are crossed systematically, so this needn't be a workable etch, and one step's rate isn't a film's etch rate.", "cluster_smiles": "[SiH3][SiH:1]([GeH3])[GeH3:2]", "etchant_smiles": "[OH:3][OH:4]", "numbered_atoms": "1 is the centre, 2 leaves it, and 3 or an atom like it attacks, and parts from 4. Protons on N, O, S and halogens are free to move, so the names are of the starting forms.", "total_charge": 0, "method": {"search": "A learned potential (OrbMol-v2), with a correction for the solvent that we fitted to DFT, searched at random for the complexes, intermediates and saddles, with protons passing directly or by way of the other molecules. It kept only paths on which the named etchant breaks the named bond, though a water may bind the centre too, and which leave the cluster's other bonds whole. So an attack by another of the molecules, on another bond or on a capping group may be faster. Most of that search ran on a quicker network that we taught to copy the potential, which then refined the lowest. All structures are closed shells, so no path by way of radicals, or of the solid's own electrons and holes, was searched.", "structures_and_vibrations": "B3LYP-D4 in PySCF, in a C-PCM continuum of water with SMD's radii (but at least 2 Å for metals), then converged the lowest candidates, followed each saddle downhill to both its ends by relaxations in short steps, and gave the vibrations, by differences of its forces. Its basis is def2-SVP on H to F, and def2-TZVP on heavier atoms without the main groups' f functions, with diffuse functions on N, chalcogens and halogens. Every structure, vibration and energy here is from DFT or beyond. ", "energies": "Final energies are single points by PySCF, in the def2-TZVPD basis with density fitting, in SMD's continuum of water at 25 °C, with SMD18's radii for Br and I and at least 2 Å for each metal. Elements past Kr have def2's scalar-relativistic core potentials, and there is no other relativity, no spin–orbit coupling and no counterpoise correction. The second continuum is C-PCM, with 1.2 times the van der Waals radii (1.32 Å for H, and at least 2.4 Å for metals) and no surface tensions. The values in a vacuum are on the same structures. There most ions with two or more negative charges don't bind their last electrons, which only the basis holds in. CCSD(T) is a composite estimate of its basis limit in a vacuum, with ωB97M-V's solvation energy added: Hartree–Fock in quadruple zeta, MP2's correlation extrapolated from triple and quadruple zeta (both by PySCF), and Psi4's DLPNO-CCSD(T) less its local MP2 in triple zeta, with its normal cut-offs, but for a tight one on pairs and looser ones on triples. The bases are jun-cc-pV(n+d)Z for H, B to F and Al to Cl, cc-pwCVnZ for the d block, and aug-cc-pwCVnZ less its highest diffuse shell for the heavier p block, with core potentials from Cu on. The d block's outer cores and the heavier p block's d shells are correlated, and other cores are frozen. On 14 small reactions of ours, the local approximation was 0.014 eV (0.6% of their mean size) from canonical CCSD(T) on average, and at most 0.04 eV (3%), and bound every complex a little too weakly.", "charges_and_bond_orders": "Charges, Wiberg's bond orders (both in intrinsic atomic orbitals) and frontier levels are ωB97M-V's in SMD. Atoms are numbered by their lines in that point's own structure, and angles are in degrees.", "free_energies": "A free energy adds to each method's energy the zero-point and thermal terms of a rigid rotor and harmonic oscillator, with Grimme's free-rotor entropy for soft modes, at 1 mol/L. Each state is the lowest arrangement that was found for it, with no symmetry number or entropy of conformers, so values are for one bond. Changes of conformer and of hydrogen bonds, the moves of protons away from an intermediate's centre or within the reactants' and products' complexes, and a metal's uptake of water are all taken to be fast.", "barriers_and_rates": "The barrier is the largest rise in free energy along the path, from the separate reactants, their complex, or any intermediate that is reached before that rise's top. B3LYP-D4, with estimated thermal terms, judges which minima off the path are so reached. But where such a minimum seemed deep enough to raise the barrier, and its way in lay within about 30 kJ/mol of that top, ωB97M-V at 25 °C settles it for all methods. Every method's barrier is along the path that is lowest by ωB97M-V, which needn't be its own lowest. Rates are Eyring's, with no tunnelling or recrossing. The continuum is that of pure water at 25 °C at every temperature, which is a rough stand-in for a hot or concentrated bath, and its own entropy is counted in the energy. Bringing molecules together costs a gas's entropy here, so a barrier from the separate reactants probably grows too fast with temperature, by roughly 15 kJ/mol in 100 K, and these rates give no reliable activation energy."}, "known_errors": "These calculations missed their check against measurements, in every method. On 31 measured rates of molecules in water, ωB97M-V's barriers are 13 kJ/mol (17%) off on average, which is over a hundredfold in rate. It orders 49 of 53 clearly different pairs of molecules' rates rightly, but its differences are about as far off as the measured ones are large. Against 19 etch rates of Si, Ge and their compounds, each taken as one site's barrier, it's 27 kJ/mol (30%) off, and orders only 16 of 21 clear pairs rightly, so it doesn't predict selectivities. Its 22 activation energies are 30 kJ/mol (51%) too low on average. No molecule tested an oxidation, fluoride's attack on Si, or any bond of Si or Ge but Si–O, and nothing tested HfO₂, ZrO₂, a low-k film or any III–V compound but AlN. For bonds of Ge, ωB97M-V rightly makes SiGe slower than Si in TMAH, but with a barrier 40 kJ/mol (46%) too high. That of Ge in H₂O₂ is 57 (83%) too high, which wrongly makes it slower than Si there, though it really etches far faster. In our oxidations by peroxides, ωB97M-V is on average 14 kJ/mol (about 12% of the barrier) above CCSD(T) at 100 highest saddles whose O–O is over 1.7 Å, by up to 49, but on average level with it at 292 shorter ones. So a barrier with a long O–O is probably too high, and its choice between two mechanisms with unlike O–O lengths is unreliable. The products' complex is the lowest oxidised form that was found, which may lie further steps beyond the last saddle. In our own tests, three new searches in place of the one, with an earlier and less thorough way of following them up, moved 102 barriers by 4 kJ/mol (6%) on average, 13 of them by over 10, and by at most 26. Converging and vibrating the structures again in a triple-zeta basis on every atom moved 21 smaller cases' barriers by 1.2 kJ/mol (1.4%) on average, and by at most 4. The forces leave out the grid's response. Adding it, on a finer grid, moved 34 structures' free energies by 0.3 kJ/mol on average (0.4% of a typical barrier), and by at most 3.", "separate_reactants": {"about": "The zero of every level is the cluster alone at 1 mol/L, and the etchant together with its waters at 1 mol/L, each in the continuum.", "cluster": {"centre": "Si2", "centre's_charge": 0.09, "centre's_neighbours": [{"atoms": "Si2–Ge4", "group": "GeH₃, which leaves", "length_ang": 2.392, "bond_order": 0.99, "charge": 0.25}, {"atoms": "Si2–Si1", "group": "SiH₃", "length_ang": 2.343, "bond_order": 1.0, "charge": 0.41, "angle_from_the_leaving_atom": 110}, {"atoms": "Si2–Ge3", "group": "GeH₃", "length_ang": 2.392, "bond_order": 0.99, "charge": 0.25, "angle_from_the_leaving_atom": 110}, {"atoms": "Si2–H8", "group": "H", "length_ang": 1.49, "bond_order": 0.96, "charge": -0.1, "angle_from_the_leaving_atom": 109}], "highest_filled_eV": -9.526, "lowest_empty_eV": 1.182}, "etchant_with_its_waters": {"molecules": "H₂O₂ + 3 H₂O", "highest_filled_eV": -10.452}}, "mechanism": "oxidation in several steps", "lowest_path_found": [{"point": "the reactants' complex", "molecules": "Ge₂Si₂H₁₀ + H₂O₂ + 3 H₂O", "free_energy_at_25_C_kJ_per_mol": {"ωB97M-V": 28.9, "PBE0-D3(BJ)": 28.6, "r²SCAN-D4": 29.5, "LC-ωPBE-D3(BJ)": 28.3, "ωB97M-V in C-PCM": 41.8}, "energy_without_thermal_terms_by_ωB97M-V_kJ_per_mol": -23.5, "centre": "Si2", "centre's_charge": 0.08, "centre's_neighbours": [{"atoms": "Si2–Ge4", "group": "GeH₃, which leaves", "length_ang": 2.394, "bond_order": 0.99, "charge": 0.24}, {"atoms": "Si2–Si1", "group": "SiH₃", "length_ang": 2.343, "bond_order": 1.0, "charge": 0.42, "angle_from_the_leaving_atom": 110}, {"atoms": "Si2–Ge3", "group": "GeH₃", "length_ang": 2.391, "bond_order": 0.99, "charge": 0.24, "angle_from_the_leaving_atom": 109}, {"atoms": "Si2–H13", "group": "H", "length_ang": 1.487, "bond_order": 0.96, "charge": -0.1, "angle_from_the_leaving_atom": 109}]}, {"point": "saddle 1", "what": "Between the two ends of its descents, Si2–O5 forms, H20 moves from O5 to O8 and H27 moves from O8 to O9.", "unstable_mode_per_cm": "536i", "that_mode_mostly_changes": ["O8–H27", "O9–H27"], "free_energy_at_25_C_kJ_per_mol": {"ωB97M-V": 106.2, "PBE0-D3(BJ)": 100.1, "r²SCAN-D4": 87.1, "LC-ωPBE-D3(BJ)": 112.0, "ωB97M-V in C-PCM": 111.3}, "energy_without_thermal_terms_by_ωB97M-V_kJ_per_mol": 57.6, "note": "By ωB97M-V, with the thermal terms, it lies under a neighbouring minimum, and so is no barrier from that side.", "centre": "Si2", "centre's_charge": 0.37, "centre's_neighbours": [{"atoms": "Si2–Ge4", "group": "GeH₃, which leaves", "length_ang": 2.536, "bond_order": 0.76, "charge": 0.02}, {"atoms": "Si2–Si1", "group": "SiH₃", "length_ang": 2.341, "bond_order": 0.97, "charge": 0.35, "angle_from_the_leaving_atom": 92}, {"atoms": "Si2–Ge3", "group": "GeH₃", "length_ang": 2.406, "bond_order": 0.93, "charge": 0.19, "angle_from_the_leaving_atom": 92}, {"atoms": "Si2–O5", "group": "O(O)", "length_ang": 1.984, "bond_order": 0.31, "charge": -0.5, "hydrogen_bonds_accepted": 2, "angle_from_the_leaving_atom": 176}, {"atoms": "Si2–H13", "group": "H", "length_ang": 1.489, "bond_order": 0.91, "charge": -0.14, "angle_from_the_leaving_atom": 91}], "other_changing_bonds": [{"atoms": "O5–H20", "length_ang": 1.571, "bond_order": 0.17}, {"atoms": "O8–H20", "length_ang": 1.021, "bond_order": 0.67}, {"atoms": "O8–H27", "length_ang": 1.238, "bond_order": 0.39}, {"atoms": "O9–H27", "length_ang": 1.183, "bond_order": 0.45}]}, {"point": "intermediate 1", "what": "an adduct", "molecules": "Ge₂Si₂H₁₁O₂⁻ + H₃O⁺ + 2 H₂O", "free_energy_at_25_C_kJ_per_mol": {"ωB97M-V": 106.7, "PBE0-D3(BJ)": 101.9, "r²SCAN-D4": 89.2, "LC-ωPBE-D3(BJ)": 114.0, "ωB97M-V in C-PCM": 111.3}, "energy_without_thermal_terms_by_ωB97M-V_kJ_per_mol": 54.8, "centre": "Si2", "centre's_charge": 0.38, "centre's_neighbours": [{"atoms": "Si2–Ge4", "group": "GeH₃, which leaves", "length_ang": 2.407, "bond_order": 0.93, "charge": 0.19}, {"atoms": "Si2–Si1", "group": "SiH₃", "length_ang": 2.341, "bond_order": 0.97, "charge": 0.36, "angle_from_the_leaving_atom": 118}, {"atoms": "Si2–Ge3", "group": "GeH₃", "length_ang": 2.545, "bond_order": 0.74, "charge": 0.01, "angle_from_the_leaving_atom": 92}, {"atoms": "Si2–O6", "group": "O(O)", "length_ang": 1.95, "bond_order": 0.33, "charge": -0.51, "hydrogen_bonds_accepted": 2, "angle_from_the_leaving_atom": 86}, {"atoms": "Si2–H13", "group": "H", "length_ang": 1.494, "bond_order": 0.9, "charge": -0.15, "angle_from_the_leaving_atom": 123}]}, {"point": "saddle 2", "what": "Between the two ends of its descents, Ge4–O6 forms, Si2–Ge4 breaks, O5–O6 breaks, H23 moves from O8 to O9 and H27 moves from O9 to O5.", "unstable_mode_per_cm": "301i", "that_mode_mostly_changes": ["O5–O6", "Ge4–O6"], "free_energy_at_25_C_kJ_per_mol": {"ωB97M-V": 139.8, "PBE0-D3(BJ)": 123.6, "r²SCAN-D4": 97.2, "LC-ωPBE-D3(BJ)": 158.2, "ωB97M-V in C-PCM": 148.5}, "energy_without_thermal_terms_by_ωB97M-V_kJ_per_mol": 84.7, "centre": "Si2", "centre's_charge": 0.47, "centre's_neighbours": [{"atoms": "Si2–Ge4", "group": "GeH₃, which leaves", "length_ang": 2.574, "bond_order": 0.61, "charge": 0.07}, {"atoms": "Si2–Si1", "group": "SiH₃", "length_ang": 2.358, "bond_order": 0.95, "charge": 0.34, "angle_from_the_leaving_atom": 94}, {"atoms": "Si2–Ge3", "group": "GeH₃", "length_ang": 2.422, "bond_order": 0.9, "charge": 0.16, "angle_from_the_leaving_atom": 94}, {"atoms": "Si2–O6", "group": "O(O)", "length_ang": 1.786, "bond_order": 0.54, "charge": -0.53, "hydrogen_bonds_accepted": 1, "angle_from_the_leaving_atom": 72}, {"atoms": "Si2–H13", "group": "H", "length_ang": 1.518, "bond_order": 0.79, "charge": -0.22, "angle_from_the_leaving_atom": 163}], "other_changing_bonds": [{"atoms": "Ge4–O6", "length_ang": 2.638, "bond_order": 0.14}, {"atoms": "O5–O6", "length_ang": 1.57, "bond_order": 0.86}, {"atoms": "O8–H23", "length_ang": 1.058, "bond_order": 0.6}, {"atoms": "O9–H23", "length_ang": 1.449, "bond_order": 0.24}]}, {"point": "the products' complex", "molecules": "Ge₂Si₂H₁₀O + 4 H₂O", "free_energy_at_25_C_kJ_per_mol": {"ωB97M-V": -382.9, "PBE0-D3(BJ)": -365.3, "r²SCAN-D4": -374.1, "LC-ωPBE-D3(BJ)": -377.2, "ωB97M-V in C-PCM": -371.0}, "energy_without_thermal_terms_by_ωB97M-V_kJ_per_mol": -442.2, "centre": "Si2", "centre's_charge": 0.71, "centre's_neighbours": [{"atoms": "Si2–Ge4", "group": "GeH₃(O), which leaves", "length_ang": 3.187, "bond_order": 0, "charge": 0.82}, {"atoms": "Si2–Si1", "group": "SiH₃", "length_ang": 2.35, "bond_order": 0.97, "charge": 0.37}, {"atoms": "Si2–Ge3", "group": "GeH₃", "length_ang": 2.398, "bond_order": 0.95, "charge": 0.18}, {"atoms": "Si2–O6", "group": "O(Ge)", "length_ang": 1.66, "bond_order": 0.75, "charge": -0.95, "hydrogen_bonds_accepted": 1}, {"atoms": "Si2–H13", "group": "H", "length_ang": 1.492, "bond_order": 0.91, "charge": -0.15}]}], "barrier": {"at_25_C_kJ_per_mol": {"ωB97M-V": 139.8, "PBE0-D3(BJ)": 123.6, "r²SCAN-D4": 97.2, "LC-ωPBE-D3(BJ)": 158.2, "ωB97M-V in C-PCM": 148.5}, "range_over_the_methods_kJ_per_mol": 61.0, "that_range_as_percent_of_ωB97M-V's_barrier": 44, "by_ωB97M-V_it_runs": "from the separate reactants to saddle 2", "its_parts_by_ωB97M-V_kJ_per_mol": {"energy_in_a_vacuum": 63.7, "the_continuum": 21.0, "zero_point_energy": -2.0, "thermal_enthalpy": -2.5, "minus_T_times_entropy": 59.6}, "the_same_rise_by_the_structures'_B3LYP-D4_kJ_per_mol": 136.0}, "rates": [{"celsius": 25, "barrier_by_ωB97M-V_kJ_per_mol": 139.8, "log10_of_the_rate_per_second_with_1_mol_per_L_of_etchant": {"ωB97M-V": -11.7, "PBE0-D3(BJ)": -8.9, "r²SCAN-D4": -4.2, "LC-ωPBE-D3(BJ)": -14.9, "ωB97M-V in C-PCM": -13.2}, "log10_of_the_dilute_rate_constant_from_the_separate_reactants_by_ωB97M-V_L_per_mol_s": -11.7}, {"celsius": 80, "barrier_by_ωB97M-V_kJ_per_mol": 151.0, "log10_of_the_rate_per_second_with_1_mol_per_L_of_etchant": {"ωB97M-V": -9.5, "PBE0-D3(BJ)": -7.1, "r²SCAN-D4": -3.2, "LC-ωPBE-D3(BJ)": -12.2, "ωB97M-V in C-PCM": -10.8}}], "another_path": {"mechanism": "oxidation in one step", "points": ["the reactants' complex", {"point": "saddle 3", "what": "Between the two ends of its descents, Si2–O6 forms, Ge4–O6 forms, Si2–Ge4 breaks, O5–O6 breaks, H23 moves from O7 to O9, H24 moves from O6 to O7 and H26 moves from O9 to O5.", "unstable_mode_per_cm": "533i", "that_mode_mostly_changes": ["O5–O6", "Ge4–O6"], "free_energy_at_25_C_kJ_per_mol": {"ωB97M-V": 149.3, "PBE0-D3(BJ)": 128.3, "r²SCAN-D4": 90.5, "LC-ωPBE-D3(BJ)": 174.9, "ωB97M-V in C-PCM": 158.8}, "energy_without_thermal_terms_by_ωB97M-V_kJ_per_mol": 98.9, "centre": "Si2", "centre's_charge": 0.5, "centre's_neighbours": [{"atoms": "Si2–Ge4", "group": "GeH₃, which leaves", "length_ang": 2.528, "bond_order": 0.68, "charge": 0.19}, {"atoms": "Si2–Si1", "group": "SiH₃", "length_ang": 2.348, "bond_order": 0.96, "charge": 0.33, "angle_from_the_leaving_atom": 118}, {"atoms": "Si2–Ge3", "group": "GeH₃", "length_ang": 2.508, "bond_order": 0.78, "charge": 0.07, "angle_from_the_leaving_atom": 88}, {"atoms": "Si2–O6", "group": "O(O)", "length_ang": 1.781, "bond_order": 0.49, "charge": -0.56, "hydrogen_bonds_accepted": 1, "angle_from_the_leaving_atom": 71}, {"atoms": "Si2–H13", "group": "H", "length_ang": 1.496, "bond_order": 0.89, "charge": -0.16, "angle_from_the_leaving_atom": 129}], "other_changing_bonds": [{"atoms": "Ge4–O6", "length_ang": 2.585, "bond_order": 0.18}, {"atoms": "O5–O6", "length_ang": 1.695, "bond_order": 0.74}, {"atoms": "O6–H24", "length_ang": 1.546, "bond_order": 0.17}, {"atoms": "O7–H23", "length_ang": 1.024, "bond_order": 0.65}, {"atoms": "O7–H24", "length_ang": 1.03, "bond_order": 0.66}, {"atoms": "O9–H23", "length_ang": 1.568, "bond_order": 0.17}], "other_imaginary_modes_counted_as_real_per_cm": ["7i"]}, "the products' complex"], "barrier_at_25_C_kJ_per_mol": {"ωB97M-V": 149.3, "PBE0-D3(BJ)": 128.3, "r²SCAN-D4": 90.5, "LC-ωPBE-D3(BJ)": 174.9, "ωB97M-V in C-PCM": 158.8}}, "net_reaction": {"about": "That bond's reaction with the neutral reagent, between separate molecules in the continuum with no explicit water, each at 1 mol/L but for water, which is pure. The path's own products may differ from these, as by taking up water. Against eight measured equilibria, ωB97M-V's net reactions are 28 kJ/mol (109%) too favourable for the four in which HF replaces a borate's OH, and 6 (47%) off on average for the rest.", "smiles": "OO + [SiH3][SiH]([GeH3])[GeH3] >> O + [SiH3][SiH]([GeH3])[O][GeH3]", "free_energy_at_25_C_kJ_per_mol": {"ωB97M-V": -406.2, "PBE0-D3(BJ)": -385.0, "r²SCAN-D4": -395.7, "LC-ωPBE-D3(BJ)": -400.0, "CCSD(T)": -412.1, "ωB97M-V in C-PCM": -403.2}, "energy_without_thermal_terms_by_ωB97M-V_kJ_per_mol": -419.7}, "starts_in_the_search": 7948, "series": ["SiH–GeH₃, with SiH₃ or GeH₃ on the centre, in which what changes is the number of GeH₃ groups on the centre", "SiH(GeH₃)(SiH₃)–GeH₃ with each etchant"], "structures_ang": {"the separate cluster": ["Si -1.937 -0.608 0.933", "Si -0.317 0.484 -0.358", "Ge 1.332 1.467 1.070", "Ge 0.727 -1.076 -1.842", "H -2.601 0.336 1.872", "H -1.293 -1.685 1.732", "H -2.983 -1.226 0.074", "H -0.971 1.559 -1.157", "H 0.694 2.475 2.049", "H 2.033 0.369 1.898", "H 2.407 2.207 0.246", "H 1.813 -0.384 -2.692", "H 1.397 -2.203 -1.029", "H -0.302 -1.716 -2.797"], "the reactants' complex": ["Si 3.013 2.269 0.353", "Si 1.383 0.643 -0.084", "Ge 1.161 0.318 -2.443", "Ge 2.016 -1.428 0.937", "O -2.393 1.008 -1.484", "O -3.123 -0.208 -1.754", "O -2.778 1.261 1.172", "O -1.565 -2.074 -0.609", "O -1.605 -1.120 2.007", "H 4.313 1.840 -0.227", "H 2.643 3.579 -0.248", "H 3.198 2.464 1.817", "H 0.083 1.087 0.484", "H 0.606 1.576 -3.143", "H 2.545 0.003 -3.052", "H 0.226 -0.868 -2.753", "H 1.336 -2.623 0.238", "H 3.543 -1.629 0.852", "H 1.609 -1.450 2.428", "H -2.566 1.155 -0.513", "H -2.519 -0.914 -1.388", "H -3.713 1.241 1.428", "H -2.393 0.432 1.539", "H -0.653 -2.080 -0.937", "H -1.499 -1.784 0.330", "H -2.127 -1.674 2.608", "H -0.741 -1.025 2.441"], "saddle 1": ["Si -0.360 2.285 -1.611", "Si -1.277 0.641 -0.219", "Ge -0.324 0.362 1.973", "Ge -3.033 2.250 0.653", "O 0.057 -0.707 -0.799", "O -0.112 -1.114 -2.186", "O 0.311 -3.075 0.487", "O 2.607 -0.476 -0.433", "O 2.838 -2.596 0.703", "H -1.394 2.944 -2.456", "H 0.705 1.783 -2.532", "H 0.256 3.347 -0.768", "H -2.330 -0.265 -0.755", "H -0.061 1.764 2.573", "H 0.996 -0.435 2.083", "H -1.344 -0.330 2.909", "H -4.140 2.603 -0.398", "H -2.559 3.660 1.138", "H -3.872 1.738 1.871", "H 1.602 -0.488 -0.613", "H 0.450 -0.481 -2.670", "H 0.111 -2.229 0.000", "H 0.087 -3.790 -0.128", "H 3.074 -2.459 1.637", "H 3.050 -0.487 -1.297", "H 1.862 -2.898 0.682", "H 2.803 -1.548 0.155"], "intermediate 1": ["Si 0.638 -2.421 1.307", "Si -0.445 -0.346 1.293", "Ge -0.122 -0.088 3.804", "Ge 0.881 1.613 0.849", "O -1.707 -1.442 -1.003", "O -0.784 -0.381 -0.627", "O -1.481 1.713 -2.121", "O 1.241 -0.645 -2.339", "O 0.486 1.359 -3.618", "H 2.013 -2.245 1.856", "H 0.779 -3.084 -0.021", "H -0.058 -3.385 2.207", "H -1.926 -0.303 1.485", "H -0.649 1.267 4.389", "H -0.901 -1.143 4.662", "H 1.324 -0.168 4.398", "H 1.241 1.909 -0.626", "H 0.171 2.876 1.396", "H 2.214 1.493 1.624", "H -2.564 -1.103 -0.685", "H -1.305 0.946 -1.501", "H -2.327 1.520 -2.555", "H -0.375 1.588 -3.041", "H 1.140 -1.476 -2.828", "H 0.508 -0.636 -1.655", "H 1.124 2.087 -3.509", "H 0.884 0.498 -3.142"], "saddle 2": ["Si -0.614 -0.500 -3.303", "Si -0.228 -0.227 -0.992", "Ge 2.083 -0.890 -0.699", "Ge 0.316 2.278 -1.214", "O -2.396 -0.135 0.902", "O -1.327 0.676 0.086", "O -0.234 1.633 2.395", "O 0.808 -0.569 2.979", "O -1.145 -2.014 2.375", "H -0.481 -1.927 -3.727", "H -2.000 -0.083 -3.672", "H 0.305 0.303 -4.159", "H -0.810 -1.549 -0.525", "H 2.562 -0.765 0.778", "H 3.116 -0.068 -1.510", "H 2.315 -2.384 -1.058", "H -0.808 3.210 -1.759", "H 1.455 2.393 -2.275", "H 0.881 3.031 0.029", "H -3.023 -0.383 0.200", "H 0.430 0.392 2.764", "H 0.413 2.327 2.188", "H 0.026 -1.237 2.731", "H -0.644 1.400 1.524", "H 1.533 -0.731 2.343", "H -0.888 -2.775 1.830", "H -1.647 -1.408 1.766"], "the products' complex": ["Si 1.410 1.558 2.599", "Si -0.107 -0.192 2.197", "Ge 1.080 -2.242 1.824", "Ge -2.363 -0.722 0.010", "O 1.948 0.170 -1.461", "O -1.044 0.201 0.885", "O -1.274 1.544 -3.187", "O 0.083 2.094 -0.807", "O 0.053 -0.876 -3.161", "H 2.120 1.287 3.878", "H 2.419 1.644 1.511", "H 0.717 2.870 2.708", "H -0.975 -0.374 3.397", "H 2.035 -2.115 0.616", "H 1.933 -2.606 3.058", "H 0.124 -3.421 1.540", "H -3.335 -1.210 1.094", "H -2.971 0.317 -0.936", "H -1.672 -1.880 -0.722", "H 2.059 -0.402 -0.685", "H -0.394 1.504 -0.183", "H -2.200 1.391 -2.944", "H -0.873 0.641 -3.236", "H 1.359 0.906 -1.158", "H -0.427 2.011 -1.646", "H -0.474 -1.510 -2.651", "H 0.770 -0.590 -2.541"], "saddle 3": ["Si 0.682 -0.887 1.699", "Si -0.360 1.082 0.955", "Ge -2.267 0.898 2.573", "Ge -2.057 0.893 -0.909", "O 2.106 1.771 -0.454", "O 0.461 1.389 -0.595", "O 0.973 -0.512 -2.246", "O -0.495 -2.549 -1.643", "O 3.400 -0.380 -1.458", "H -0.207 -2.060 1.466", "H 1.985 -1.191 1.041", "H 0.933 -0.823 3.167", "H 0.169 2.304 1.636", "H -1.740 0.974 4.040", "H -3.120 -0.404 2.527", "H -3.313 2.049 2.480", "H -2.765 -0.457 -0.618", "H -3.079 2.026 -0.655", "H -1.724 0.904 -2.419", "H 2.098 2.562 -1.019", "H -0.107 -3.109 -0.951", "H 0.429 -1.339 -1.993", "H 1.958 -0.655 -2.008", "H 0.687 0.249 -1.614", "H -1.318 -2.209 -1.252", "H 3.076 0.457 -1.027", "H 3.599 -0.982 -0.722"]}, "run_times": ["search by a learned potential (OrbMol-v2) plus a model of solvation (27 atoms): 464 s on 32 vCPUs (AMD EPYC).", "convergence of saddles, with the descents to their ends, by B3LYP-D4 in C-PCM water, in PySCF, 3 runs (27 atoms): 843 to 1,583 s each on 8 vCPUs (AMD EPYC).", "relaxation of the lowest candidates by B3LYP-D4 in C-PCM water, in PySCF, 4 runs (15 to 27 atoms): 227 to 532 s each on 8 vCPUs (AMD EPYC).", "vibrations by B3LYP-D4 in C-PCM water, in PySCF, 6 runs (27 atoms): 499 to 768 s each on 32 vCPUs (AMD EPYC, Intel Xeon).", "search by a learned potential (OrbMol-v2) plus a model of solvation, 3 runs (13 to 15 atoms): 23 to 121 s each on 16 vCPUs (AMD EPYC, Intel Xeon).", "relaxation of the lowest candidates by B3LYP-D4 in C-PCM water, in PySCF, 4 runs (3 to 14 atoms): 17 to 130 s each on 4 vCPUs (AMD EPYC).", "vibrations by B3LYP-D4 in C-PCM water, in PySCF, 2 runs (14 to 15 atoms): 206 to 217 s each on 16 vCPUs (AMD EPYC).", "vibrations by B3LYP-D4 in C-PCM water, in PySCF, 3 runs (3 to 13 atoms): 7 to 184 s each on 4 vCPUs (AMD EPYC, Intel Xeon).", "search by a learned potential (OrbMol-v2) plus a model of solvation, 2 runs (3 to 4 atoms): 10 to 60 s each on 4 vCPUs (AMD EPYC).", "def2-TZVPD single points in PySCF, in four functionals in SMD water, and in ωB97M-V also in C-PCM and a vacuum, 11 runs (3 to 27 atoms): 18 to 1,416 s each on 4 vCPUs (AMD EPYC, Intel Xeon)."]}